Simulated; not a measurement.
{"series": "A radical breaks one of a surface atom's bonds (the surface: Si(100)-(2×1), with one I on each dimer atom; the site: 1; the bond: to *SiI (a dimer bond); the atom's end groups: I; the atom's bonds to the solid: 3; the atom that the radical attacks: the reacting one)", "what_changes": "the etchant", "about": "These values are gathered from the members' own records, and the series may have further members that aren't given here. A pair of members is compared in the methods that have both. The methods disagree on it if two put it in opposite orders, each by more than any stated margin, and it's otherwise too close to tell if one is within that margin. Signs are counted likewise. A percentage is null where the mean size is within the margin. Agreement between methods doesn't show that they're right.", "quantities": [{"quantity": "the adsorption energy, in eV", "methods_and_checks": [{"for": ["Br", "Cl"], "about": "Plane-wave PAW DFT on slabs in the DFT code, with no zero-point terms. A learned potential proposed the structures, r²SCAN+rVV10 converged them, and any other method is a single point on those. For five abstractions of H from silanes and germane by H or Br atoms in the gas, whose measured activation energies are 0.03 to 0.22 eV, r²SCAN+rVV10 and HSE06-D3(BJ) gave no barrier, and CCSD(T) on r²SCAN+rVV10's paths was 67% too low, so all missed our mark. The highest step of one atom's removal didn't predict the measured activation energies of eight whole etches of Si and SiO₂, and missed our mark. Three of those, all by halogens or their atoms, had a stage for which no path to a stable product was found, and the other five were off by 0.8 eV on average (about 80%). RPBE has no dispersion term, so can put a state that dispersion binds, as it does a large adsorbed molecule, far too high. The methods' agreement is therefore also counted without it. A value “on a cluster” is a hybrid's on the slab, corrected to the named method on a cluster that is cut from it, and so isn't independent of that hybrid's."}, {"for": ["I"], "about": "Plane-wave PAW DFT on slabs in the DFT code, with no zero-point terms. A learned potential proposed the structures, r²SCAN+rVV10 converged them, and any other method is a single point on those. For five abstractions of H from silanes and germane by H or Br atoms in the gas, whose measured activation energies are 0.03 to 0.22 eV, r²SCAN+rVV10 and HSE06-D3(BJ) gave no barrier, and CCSD(T) on r²SCAN+rVV10's paths was 67% too low, so all missed our mark. The highest step of one atom's removal didn't predict the measured activation energies of eight whole etches of Si and SiO₂, and missed our mark. Three of those, all by halogens or their atoms, had a stage for which no path to a stable product was found, and the other five were off by 0.8 eV on average (about 80%). RPBE has no dispersion term, so can put a state that dispersion binds, as it does a large adsorbed molecule, far too high. The methods' agreement is therefore also counted without it."}], "members": [{"member": "Br", "note": "Its own record lists a doubt. Its layer is crowded, and the value includes that strain or its relief. In its product one of the surface's halogens bridges two atoms.", "r²SCAN+rVV10": -0.75, "HSE06-D3(BJ)": -0.67, "rev-vdW-DF2": -0.85, "RPBE": -0.52, "ωB97M-V on a cluster": -0.4}, {"member": "Cl", "note": "Its own record lists a doubt. Its layer is crowded, and the value includes that strain or its relief.", "r²SCAN+rVV10": -0.95, "HSE06-D3(BJ)": -0.83, "rev-vdW-DF2": -1.08, "RPBE": -0.77, "ωB97M-V on a cluster": -0.6}, {"member": "I", "note": "Its own record lists a doubt. One of its states has partly filled levels, and so no true spin state. Its layer is crowded, and the value includes that strain or its relief. In its product one of the surface's halogens bridges two atoms.", "r²SCAN+rVV10": -0.55, "HSE06-D3(BJ)": -0.58, "rev-vdW-DF2": -0.62, "RPBE": -0.24}], "agreement": {"margin": 0.03, "all methods but RPBE and ωB97M-V on a cluster": {"on_each_member's_sign": {"agree": 3, "disagree": 0}, "on_each_pair's_order": {"agree": 3, "disagree": 0}}, "all methods": {"on_each_member's_sign": {"agree": 3, "disagree": 0}, "on_each_pair's_order": {"agree": 3, "disagree": 0}}, "HSE06-D3(BJ) against r²SCAN+rVV10": {"on_each_member's_sign": {"agree": 3, "disagree": 0}, "on_each_pair's_order": {"agree": 3, "disagree": 0}, "mean_difference": 0.0567, "mean_absolute_difference_as_percent_of_the_mean_size": 10.2, "mean_absolute_difference_in_changes_between_members_as_percent_of_their_mean_size": 37.5}, "rev-vdW-DF2 against r²SCAN+rVV10": {"on_each_member's_sign": {"agree": 3, "disagree": 0}, "on_each_pair's_order": {"agree": 3, "disagree": 0}, "mean_difference": -0.1, "mean_absolute_difference_as_percent_of_the_mean_size": 13.3, "mean_absolute_difference_in_changes_between_members_as_percent_of_their_mean_size": 15.0}, "RPBE against r²SCAN+rVV10": {"on_each_member's_sign": {"agree": 3, "disagree": 0}, "on_each_pair's_order": {"agree": 3, "disagree": 0}, "mean_difference": 0.24, "mean_absolute_difference_as_percent_of_the_mean_size": 32.0, "mean_absolute_difference_in_changes_between_members_as_percent_of_their_mean_size": 32.5}, "ωB97M-V on a cluster against r²SCAN+rVV10": {"on_each_member's_sign": {"agree": 2, "disagree": 0}, "on_each_pair's_order": {"agree": 1, "disagree": 0}, "mean_difference": 0.35, "mean_absolute_difference_as_percent_of_the_mean_size": 41.2, "mean_absolute_difference_in_changes_between_members_as_percent_of_their_mean_size": 0.0}}}, {"quantity": "the reaction energy, in eV", "methods_and_checks": [{"for": ["Br", "Cl"], "about": "Plane-wave PAW DFT on slabs in the DFT code, with no zero-point terms. A learned potential proposed the structures, r²SCAN+rVV10 converged them, and any other method is a single point on those. For five abstractions of H from silanes and germane by H or Br atoms in the gas, whose measured activation energies are 0.03 to 0.22 eV, r²SCAN+rVV10 and HSE06-D3(BJ) gave no barrier, and CCSD(T) on r²SCAN+rVV10's paths was 67% too low, so all missed our mark. The highest step of one atom's removal didn't predict the measured activation energies of eight whole etches of Si and SiO₂, and missed our mark. Three of those, all by halogens or their atoms, had a stage for which no path to a stable product was found, and the other five were off by 0.8 eV on average (about 80%). RPBE has no dispersion term, so can put a state that dispersion binds, as it does a large adsorbed molecule, far too high. The methods' agreement is therefore also counted without it. A value “on a cluster” is a hybrid's on the slab, corrected to the named method on a cluster that is cut from it, and so isn't independent of that hybrid's."}, {"for": ["F", "H", "I"], "about": "Plane-wave PAW DFT on slabs in the DFT code, with no zero-point terms. A learned potential proposed the structures, r²SCAN+rVV10 converged them, and any other method is a single point on those. For five abstractions of H from silanes and germane by H or Br atoms in the gas, whose measured activation energies are 0.03 to 0.22 eV, r²SCAN+rVV10 and HSE06-D3(BJ) gave no barrier, and CCSD(T) on r²SCAN+rVV10's paths was 67% too low, so all missed our mark. The highest step of one atom's removal didn't predict the measured activation energies of eight whole etches of Si and SiO₂, and missed our mark. Three of those, all by halogens or their atoms, had a stage for which no path to a stable product was found, and the other five were off by 0.8 eV on average (about 80%). RPBE has no dispersion term, so can put a state that dispersion binds, as it does a large adsorbed molecule, far too high. The methods' agreement is therefore also counted without it."}], "members": [{"member": "Br", "note": "Its own record lists a doubt. Its layer is crowded, and the value includes that strain or its relief. It's to the lowest product found. The path's own is +0.23 eV in r²SCAN+rVV10. The lowest product also has Si52–I73 formed, which its energy includes. In the lowest product I73 bridges Si49 and Si52, which the equation doesn't show.", "r²SCAN+rVV10": 0.05, "HSE06-D3(BJ)": 0.0, "rev-vdW-DF2": -0.13, "RPBE": 0.9}, {"member": "Cl", "note": "Its path reached no stable product. Its layer is crowded, and the value includes that strain or its relief."}, {"member": "F", "note": "Its own record lists a doubt. A search for the etchant's first reaction there has a record of its own. Its layer is crowded, and the value includes that strain or its relief. It's to the lowest product found. The first search's product gives -3.20 eV in r²SCAN+rVV10. ", "r²SCAN+rVV10": -3.5, "HSE06-D3(BJ)": -3.29, "rev-vdW-DF2": -3.65, "RPBE": -2.97}, {"member": "H", "note": "Its own record lists a doubt. One of its states has partly filled levels, and so no true spin state. Its layer is crowded, and the value includes that strain or its relief. It's to the lowest product found. The first search's product gives -0.90 eV in r²SCAN+rVV10.", "r²SCAN+rVV10": -1.26, "HSE06-D3(BJ)": -1.23, "rev-vdW-DF2": -1.37, "RPBE": -1.0}, {"member": "I", "note": "Its own record lists a doubt. One of its states has partly filled levels, and so no true spin state. Its layer is crowded, and the value includes that strain or its relief. In its product one of the surface's halogens bridges two atoms.", "r²SCAN+rVV10": 0.98, "HSE06-D3(BJ)": 0.74, "rev-vdW-DF2": 0.72, "RPBE": 1.9}], "agreement": {"margin": 0.03, "all methods but RPBE": {"on_each_member's_sign": {"agree": 3, "disagree": 1}, "on_each_pair's_order": {"agree": 6, "disagree": 0}}, "all methods": {"on_each_member's_sign": {"agree": 3, "disagree": 1}, "on_each_pair's_order": {"agree": 6, "disagree": 0}}, "HSE06-D3(BJ) against r²SCAN+rVV10": {"on_each_member's_sign": {"agree": 3, "disagree": 0, "too_close_to_tell": 1}, "on_each_pair's_order": {"agree": 6, "disagree": 0}, "mean_difference": -0.0125, "mean_absolute_difference_as_percent_of_the_mean_size": 9.2, "mean_absolute_difference_in_changes_between_members_as_percent_of_their_mean_size": 9.7}, "rev-vdW-DF2 against r²SCAN+rVV10": {"on_each_member's_sign": {"agree": 3, "disagree": 1}, "on_each_pair's_order": {"agree": 6, "disagree": 0}, "mean_difference": -0.175, "mean_absolute_difference_as_percent_of_the_mean_size": 12.1, "mean_absolute_difference_in_changes_between_members_as_percent_of_their_mean_size": 3.3}, "RPBE against r²SCAN+rVV10": {"on_each_member's_sign": {"agree": 4, "disagree": 0}, "on_each_pair's_order": {"agree": 6, "disagree": 0}, "mean_difference": 0.64, "mean_absolute_difference_as_percent_of_the_mean_size": 44.2, "mean_absolute_difference_in_changes_between_members_as_percent_of_their_mean_size": 15.6}}}]}